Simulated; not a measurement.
{"formula": "Sr2Ca2SbAsO", "space_group": "I4mm", "property": "Pockels effect", "method": {"name": "r²SCAN perturbation theory for χ⁽²⁾, the Raman tensors and the Born charges, and r²SCAN+rVV10 finite displacements for the vibrations at Γ, in a clamped cell at 0 K and at low optical frequency", "program": "The DFT code, with our own scripts for combining those by Veithen, Gonze and Ghosez's formula", "known_error": "In our tests on three crystals whose gaps in r²SCAN are under 1.5 eV, CdSe's r was 0.9 times the measured one, GaAs's 1.4 times, and CuCl's had the wrong sign."}, "notes": ["r is in Voigt's notation, with x, y and z along a, b and c. Symmetry gives the entries that aren't listed, and all change sign in the inverted crystal.", "Each largest value is over all polarisations of the light and directions of the field. The field's sense, which isn't given, is the one that makes r positive, and its parts' signs follow that.", "A field E changes the refractive index n by −n³rE/2.", "The values leave out spin–orbit coupling.", "The remaining notes are on the crystal's structure and ground state.", "The gap in r²SCAN+rVV10 is typically 20 to 30% too narrow, by our tests.", "With spin–orbit coupling a gap in r²SCAN+rVV10 is usually too narrow, so it needn't be nearer the real one than the gap without."], "values": {"largest_r_pm_per_V": 2.21, "largest_n3r_pm_per_V": 43.3, "largest_n3r_over_the_permittivity_along_the_field_pm_per_V": 2.48, "of_the_largest_r": {"light_polarised": "at θ = 90° from z, at any φ", "field": "along c", "electrons_part_pm_per_V": 0.25, "ions_part_pm_per_V": 1.96, "clamped_permittivity_along_the_field": 17.4, "vibrations_that_give_most": [{"frequency_cm-1": 96, "part_pm_per_V": 1.56, "kinetic_energy": "77% on Sr"}, {"frequency_cm-1": 307, "part_pm_per_V": 0.35, "kinetic_energy": "61% on O and 35% on Ca"}]}, "r_pm_per_V": {"r13": 2.21, "r33": -0.19, "r51": 0.06}, "electrons_parts_pm_per_V": {"r13": 0.25, "r33": -0.19, "r51": 0.27}, "ions_parts_pm_per_V": {"r13": 1.96, "r33": 0.0, "r51": -0.2}, "refractive_indices_for_light_polarised": {"across c": 2.697, "along c": 2.59}}, "structure": {"cell": {"a": 4.679, "c": 16.557}, "sites": [["Sr", "2a", 0, 0, 0], ["Sr", "2a", 0, 0, 0.3387], ["Ca", "4b", 0, 0.5, 0.1601], ["Sb", "2a", 0, 0, 0.7981], ["As", "2a", 0, 0, 0.5336], ["O", "2a", 0, 0, 0.1564]], "relaxed_in": "r²SCAN+rVV10", "starting_structure": "a calculated one from the Open Quantum Materials Database"}, "ground_state": {"method": "r²SCAN+rVV10", "program": "dft", "energy_above_hull_meV_per_atom": 8, "magnetic_order": "none"}, "notes_on_the_results": {"notes": ["The electrons' response keeps r²SCAN's own gap, which is about 1.3 eV on its k-mesh, though a mesh can miss the band edges. The cell is clamped, as above its acoustic resonances, so the part that a piezoelectric strain adds is left out.", "The product n³r is largest for about the same light and field as r.", "The ratio of n³r to the clamped permittivity along the field is largest for about the same light and field as r."]}, "run_times": {"this_property": ["r²SCAN DFPT Raman tensors and χ⁽²⁾ with their ground state (7 atoms, 5×5×5 k-mesh, 14×14×14 k-mesh for the density and further k-points of its own for the field's response): 6.0 min on 16 vCPUs (AMD EPYC).", "r²SCAN+rVV10 finite-difference Γ-point phonons with their ground state (7 atoms, 147 k-points): 77 s on 16 vCPUs (AMD EPYC).", "r²SCAN DFPT permittivity and Born charges with their ground state (7 atoms, 147 k-points, 588-point k-mesh for the density and further k-points of its own for the field's response): 59 s on 16 vCPUs (AMD EPYC).", "Together these used 2.2 vCPU-hours."]}}